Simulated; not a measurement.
{"formula": "NaCaIrH6", "space_group": "F-43m", "property": "relaxed structure and formation energy", "method": {"name": "r²SCAN", "program": "dft", "known_error": "On compounds other than oxides and halides in our tests, it missed measured formation enthalpies by 0.06 eV per atom and volumes by 1.6% on average. Its competing phases and elements may have used any of our builds. Put on one zero, their energies agreed within 0.13 meV per atom in nine of ten, but about one magnetic run in fifty ended in another state."}, "notes": ["A learned potential took the relaxation's first steps, and DFT finished it. No distortion of lower symmetry was looked for, except any that an order of spins or orbitals brings, so the crystal may be unstable against one.", "The values with spin–orbit coupling rest on a further run, with no atom moved. All the others leave it out.", "The hull is built from a list of measured and predicted phases of these elements, in the same method. Most of those were relaxed by a learned potential and then loosely by DFT, which in a few left the potential's cell as it was.", "In our tests the cohesive energies of 22 transition metals missed by 0.4 eV per atom on average, and a compound carries its elements' errors in proportion.", "The formation energy leaves out zero-point energy, which matters with so much hydrogen.", "The formation energy is relative to bcc Na, fcc Ca, fcc Ir and H₂ molecules.", "Our list of phases has no other structure of this formula, so none was compared.", "The gap in r²SCAN is typically 20 to 30% too narrow, by our tests.", "With spin–orbit coupling a gap in r²SCAN is usually too narrow, so it needn't be nearer the real one than the gap without."], "structure": {"cell": {"a": 7.175}, "sites": [["Na", "4a", 0, 0, 0], ["Ca", "4b", 0.5, 0.5, 0.5], ["Ir", "4c", 0.25, 0.25, 0.25], ["H", "24g", 0.0177, 0.25, 0.25]], "relaxed_in": "r²SCAN", "before_relaxation": {"source": "a calculated one from the Materials Project", "space_group": "F-43m", "cell": {"a": 7.226}, "sites": [["Na", "4a", 0, 0, 0], ["Ca", "4b", 0.5, 0.5, 0.5], ["Ir", "4c", 0.25, 0.25, 0.25], ["H", "24g", 0.0174, 0.25, 0.25]]}}, "values": {"formation_energy_eV_per_atom": -0.649, "energy_above_hull_meV_per_atom": 0, "cohesive_energy_eV_per_atom": 3.35, "band_gap_eV": 3.83, "gap_is_direct": true, "least_direct_gap_eV": 3.83, "density_g_per_cm3": 4.7, "volume_Å3_per_atom": 10.26, "magnetic_order": "none", "formation_energy_with_spin_orbit_eV_per_atom": -0.647, "band_gap_with_spin_orbit_eV": 3.51, "least_direct_gap_with_spin_orbit_eV": 3.56, "dimensions_of_bonding": 3, "is_polar": false, "nearest_neighbours_Å": {"Ir–H": 1.67, "Ca–H": 2.54, "Na–H": 2.54}, "neighbours": {"Na": "12 H at 2.54 Å [NaH₁₂ cuboctahedron]", "Ca": "12 H at 2.54 Å [CaH₁₂ cuboctahedron]", "Ir": "6 H at 1.67 Å [IrH₆ octahedron]", "H": "1 Ir at 1.67 Å, 2 Na at 2.54 Å and 2 Ca at 2.54 Å"}, "shortest_distances_of_other_pairs_Å": {"Na–Ir": 3.11, "Ca–Ir": 3.11, "Na–Ca": 3.59}, "lowest_mixture_of_other_formulas": [{"formula": "Ca3Ir2H12", "space_group": "P-3m1", "share_of_atoms": 0.63, "formation_energy_eV_per_atom": -0.661, "structure_is_by_analogy": true}, {"formula": "Na3IrH6", "space_group": "Pnma", "share_of_atoms": 0.37, "formation_energy_eV_per_atom": -0.468, "structure_is_from": "the Materials Project"}], "energy_above_that_mixture_meV_per_atom": -59}, "notes_on_the_results": {"notes": ["Through its 12 H, Na shares faces with 6 Ca and 4 Ir, and corners with 12 Na. Through its 12 H, Ca shares faces with 6 Na and 4 Ir, and corners with 12 Ca. Through its 6 H, Ir shares faces with 4 Na and 4 Ca.", "The relaxed crystal is itself among the listed phases, one from the Materials Project, and the Materials Project or the COD lists a sample in its space group.", "No moments survive from a start with parallel spins.", "The band gap is direct, at X. The valence bands are as high at W, to within 0.01 eV."]}, "run_times": {"relaxation_and_ground_state": ["r²SCAN single point, 3 runs (9 atoms): from 4 s (4×4×4 k-mesh) to 6 s (5×5×5 k-mesh, spin-polarised) on 4 vCPUs (AMD EPYC), summing to 15 s.", "r²SCAN relaxation (9 atoms, 5×5×5 k-mesh, 6 steps): 8 s on 4 vCPUs (AMD EPYC).", "r²SCAN single point with band energies, 2 runs (9 atoms, 5×5×5 k-mesh): 5 s (bands at 13 k-points) and 6 s (bands at 30 k-points) on 4 vCPUs (AMD EPYC).", "r²SCAN+SOC single point with band energies (9 atoms, 4×4×4 k-mesh, bands at 10 k-points): 6 s on 4 vCPUs (AMD EPYC).", "r²SCAN+SOC single point with band energies (9 atoms, 4×4×4 k-mesh, with a search for the band edges over many further k-points): 5 s on 16 vCPUs (AMD EPYC).", "Together these used 4.0 vCPU-minutes."]}}